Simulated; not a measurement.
{"formula": "CeIr2", "space_group": "Fd-3m", "property": "relaxed structure and ground state", "method": {"name": "OFR2", "program": "VASP 6.6.1", "in_general": "The crystal is relaxed with density functional theory in VASP, a plane-wave PAW code, using OFR2, a meta-GGA functional that takes the density's Laplacian in place of the orbitals' kinetic energy, with spin. DFT starts from a learned potential's guess (PET-MAD or PET-OMat) where that lies near the starting structure, and from the starting structure too where the guess goes far. A few collinear magnetic orders are tried wherever a moment survives, and the relaxation keeps the starting symmetry unless such an order lowers it. All this is at 0 K, for perfectly ordered crystals, without zero-point energy, spin–orbit coupling, a Hubbard U or long-range dispersion forces. VASP gives the energies, forces and stresses, and our own optimiser moves the atoms and the cell, with the stress corrected for the finite cutoff. In our tests 14 of 17 magnets with up to four atoms gave a result, for 4 to 38 core-hours each, and most larger ones hadn't after three hours on 16 CPUs. Its stress missed its energy's slope by enough to move the volumes of elemental H, Mn and Fe by 4 to 5%, and its forces on Zr were noisy by up to 0.08 eV/Å. Two elements that it doesn't take here converged in it to energies that seem too low by over 0.1 eV per atom, and a compound could do the same.", "caveats": ["In our tests this functional took one or more elements, which it isn't run on, to energies that seem too low by over 0.1 eV per atom. A compound could do the same."]}, "notes": ["This is the lowest state found from six collinear starts."], "values": {"volume_Å3_per_atom": 17.88, "density_g_per_cm3": 16.24, "formation_energy_eV_per_atom": -0.787, "band_gap_eV": 0.0, "magnetic_order": "none"}, "structure": {"origin_choice": 2, "cell": {"a": 7.543}, "sites": [["Ce", "8a", 0.125, 0.125, 0.125], ["Ir", "16d", 0.5, 0.5, 0.5]], "relaxed_in": "OFR2", "starting_structure": "a calculated one from the Materials Project", "before_relaxation": {"space_group": "Fd-3m", "origin_choice": 2, "cell": {"a": 7.595}, "sites": [["Ce", "8a", 0.125, 0.125, 0.125], ["Ir", "16d", 0.5, 0.5, 0.5]]}}, "notes_on_the_results": {"notes": ["Relaxed CeIr₂: space group Fd-3m, 6 atoms in the primitive cell, 17.88 Å³ per atom, 16.24 g/cm³", "Neighbours: Ce has 12 Ir at 3.13 Å and 4 Ce at 3.27 Å. Ir has 6 Ir at 2.67 Å and 6 Ce at 3.13 Å [icosahedron].", "Formation energy: −0.787 eV per atom, from fcc Ce (space group Fm-3m) and fcc Ir (space group Fm-3m).", "Ce's 4f electrons are in the valence. Functionals often place such levels poorly, and we haven't tested OFR2 on them.", "Magnetism: no moments.", "Band gap (OFR2): none, so it is a metal. The density of states at the Fermi level, averaged over about 0.1 eV, is 1.72 per eV per atom."]}, "run_times": {"this_calculation": ["VASP, OFR2 single point, 9 runs: from 86 s (6 atoms, 6×6×6 k-mesh, light settings) to 15 min (12 atoms, 108 k-points, spin-polarised, light settings) on 4 vCPUs (AMD EPYC), summing to 55 min.", "VASP, OFR2 single point (12 atoms, 108 k-points, spin-polarised, light settings): 4.7 min on 16 vCPUs (Intel Xeon).", "The learned potential PET-OMat, finite-difference Hessian to precondition DFT's relaxation (6 atoms): 15 s on 4 vCPUs (Intel Xeon).", "VASP, OFR2 relaxation (6 atoms, 6×6×6 k-mesh, 3 steps): 6.4 min on 4 vCPUs (AMD EPYC).", "VASP, OFR2 single point with band energies (6 atoms, 432 k-points, bands at 45 k-points): 4.4 min on 4 vCPUs (AMD EPYC).", "Together these used 5.7 vCPU-hours."]}}